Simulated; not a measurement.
{"formula": "Sr2AgSi3", "space_group": "Fmmm", "property": "relaxed structure and formation energy", "method": {"name": "r²SCAN", "program": "dft", "known_error": "On alloys and other crystals with few anions or none in our tests, it missed measured formation enthalpies by 0.05 eV per atom and volumes by 1.5% on average. Its competing phases and elements may have used one too. Put on one zero, their energies agreed within 0.13 meV per atom in nine of ten, but about one magnetic run in fifty ended in another state."}, "notes": ["A learned potential took the relaxation's first steps, and DFT finished it. No distortion of lower symmetry was looked for, except any that an order of spins or orbitals brings, so the crystal may be unstable against one.", "The hull is built from a list of measured and predicted phases of these elements, in the same method. Most of those were relaxed by a learned potential and then loosely by DFT, which in a few left the potential's cell as it was.", "In our tests the cohesive energies of 22 transition metals missed by 0.4 eV per atom on average, and a compound carries its elements' errors in proportion.", "The states at the Fermi level are averaged over about 0.1 eV.", "A label such as Sr1 counts that element's sites, in the structure's order.", "The formation energy is relative to fcc Sr (ferromagnetic in r²SCAN, unlike the real metal; the moments lower that metal by about 8 meV per Sr atom), fcc Ag and diamond Si."], "structure": {"cell": {"a": 8.458, "b": 9.287, "c": 14.616}, "sites": [["Sr", "8f", 0.25, 0.25, 0.25], ["Sr", "8h", 0, 0.2478, 0], ["Ag", "8i", 0, 0, 0.3336], ["Si", "8i", 0, 0, 0.1613], ["Si", "16n", 0.2431, 0, 0.0807]], "relaxed_in": "r²SCAN", "before_relaxation": {"source": "a calculated one, made by putting other elements into a structure from the Materials Project or the Crystallography Open Database and relaxing it with the learned potential PET-OMat", "space_group": "Fmmm", "cell": {"a": 8.48, "b": 9.302, "c": 14.67}, "sites": [["Sr", "8f", 0.25, 0.25, 0.25], ["Sr", "8h", 0, 0.2469, 0], ["Ag", "8i", 0, 0, 0.3335], ["Si", "8i", 0, 0, 0.1616], ["Si", "16n", 0.243, 0, 0.0808]]}}, "values": {"formation_energy_eV_per_atom": -0.532, "energy_above_hull_meV_per_atom": 0, "cohesive_energy_eV_per_atom": 3.94, "band_gap_eV": 0.0, "states_at_fermi_level_per_eV_per_atom": 0.12, "unenhanced_sommerfeld_coefficient_mJ_per_K2_per_mol_of_atoms": 0.29, "density_g_per_cm3": 4.25, "volume_Å3_per_atom": 23.92, "magnetic_order": "none", "dimensions_of_bonding": 3, "is_polar": false, "nearest_neighbours_Å": {"Si–Si": 2.36, "Ag–Si": 2.51, "Sr–Si": 3.29, "Sr–Ag": 3.37}, "neighbours": {"Sr1": "4 Ag at 3.37 Å and 8 Si (4 at 3.39 and 4 at 3.40 Å)", "Sr2": "10 Si (2 at 3.29, 4 at 3.30 and 4 at 3.41 Å) and 2 Ag at 3.38 Å", "Ag": "3 Si (2 at 2.51 and 1 at 2.52 Å) and 6 Sr (4 at 3.37 and 2 at 3.38 Å)", "Si1": "2 Si at 2.37 Å, 1 Ag at 2.52 Å and 6 Sr (2 at 3.29 and 4 at 3.40 Å)", "Si2": "2 Si at 2.36 and 2.37 Å, 1 Ag at 2.51 Å and 6 Sr (2 at 3.30, 2 at 3.39 and 2 at 3.41 Å)"}, "lowest_mixture_of_other_formulas": [{"formula": "SrAg2Si2", "space_group": "I4/mmm", "share_of_atoms": 0.417, "formation_energy_eV_per_atom": -0.309, "structure_is_from": "the Materials Project"}, {"formula": "SrSi", "space_group": "Cmcm", "share_of_atoms": 0.333, "formation_energy_eV_per_atom": -0.547, "structure_is_from": "the Materials Project"}, {"formula": "SrSi2", "space_group": "P4_132", "share_of_atoms": 0.25, "formation_energy_eV_per_atom": -0.424, "structure_is_from": "the Materials Project"}], "energy_above_that_mixture_meV_per_atom": -115}, "notes_on_the_results": {"notes": ["Another structure of this formula, one built by analogy with a form of Ba₂AgSi₃, in space group Fddd, lies 1 meV per atom above the crystal, which counts as a tie, and has nearly the same volume.", "The relaxed crystal is itself among the listed phases, one built by analogy with a form of Ca₂AgSi₃.", "No moments survive from a start with parallel spins.", "Its electrons could fill whole bands, but these overlap the next by at least 0.76 eV."]}, "run_times": {"relaxation_and_ground_state": ["The learned potential PET-MAD, first guess at the structure, which DFT may not use (12 atoms): 9 s on 4 vCPUs (AMD EPYC).", "r²SCAN single point, 3 runs (12 atoms): from 12 s (128 k-points, light settings) to 30 s (128 k-points, spin-polarised, light settings) on 4 vCPUs (AMD EPYC), summing to 58 s.", "r²SCAN single point (12 atoms, 360 k-points): 12 s on 16 vCPUs (AMD EPYC).", "r²SCAN relaxation (12 atoms, 147 k-points, 5 steps): 14 s on 16 vCPUs (AMD EPYC).", "r²SCAN single point with band energies (12 atoms, 189 k-points, bands at 136 k-points): 14 s on 16 vCPUs (AMD EPYC).", "Together these used 15 vCPU-minutes."]}}